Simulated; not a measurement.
{"formula": "Y(OH)2Br", "space_group": "P2_1/m", "property": "effective masses", "method": {"name": "r²SCAN+rVV10 without spin–orbit coupling or phonons, as the bare bands' conductivity masses, averaged over each edge's carriers at 300 K", "program": "The DFT code and BoltzTraP2 26.3.1", "known_error": "In our tests against HSE06 with spin–orbit coupling, r²SCAN's mean masses were 8% off for the electrons of 12 semiconductors and 13% off for the holes of nine, which were mostly too light."}, "notes": ["The layers lie in the ab plane.", "A carrier's mass is the harmonic mean over directions.", "The distance to the next band is the least at one k-point, among the states within 0.1 eV of the edge.", "The remaining notes are on the crystal's structure and ground state.", "The gap in r²SCAN+rVV10 is typically 20 to 30% too narrow, by our tests."], "structure": {"cell": {"a": 6.21, "b": 3.68, "c": 6.877, "beta": 107.24}, "sites": [["Y", "2e", 0.2132, 0.25, 0.3936], ["O", "2e", 0.0488, 0.25, 0.6553], ["O", "2e", 0.6052, 0.25, 0.4171], ["H", "2e", 0.1461, 0.25, 0.7946], ["H", "2e", 0.6202, 0.25, 0.2808], ["Br", "2e", 0.7261, 0.25, 0.9304]], "relaxed_in": "r²SCAN+rVV10", "starting_structure": "a calculated one, made by putting other elements into a structure from the Materials Project or the Crystallography Open Database and relaxing it with the learned potential PET-OMat"}, "values": {"electron_mass_mₑ": 1.2, "electron_masses_by_direction_mₑ": {"at 8° from [101]": 0.79, "along b": 1.2, "at 14° from [10−1]": 2.5}, "electron_mass_within_layers_mₑ": 1.4, "electron_density_of_states_mass_mₑ": 1.2, "effective_density_of_conduction_states_at_300_K_per_cm3": 3.5e+19, "conduction_bottom_at": "Γ", "distance_to_the_next_conduction_band_eV": 0.71, "hole_mass_mₑ": 1.6, "hole_masses_by_direction_mₑ": {"at 3° from a": 0.66, "along b": 3.3, "at 3° from the normal to the ab plane": 8.7}, "hole_mass_within_layers_mₑ": 1.1, "hole_density_of_states_mass_mₑ": 2.4, "effective_density_of_valence_states_at_300_K_per_cm3": 9.5e+19, "valence_top_at": "Γ", "distance_to_the_next_valence_band_eV": 0.09}, "ground_state": {"method": "r²SCAN+rVV10", "program": "dft", "energy_above_hull_meV_per_atom": 0, "magnetic_order": "none"}, "run_times": {"this_property": ["r²SCAN+rVV10 single point with band energies, 5 runs (12 atoms, 60 k-points): from 4 s (bands at 257 k-points) to 12 s (bands at 320 k-points) on 16 vCPUs, summing to 34 s.", "BoltzTraP2, band interpolation and Boltzmann transport (12 atoms, 3 bands, 615 irreducible k-points): 6 s on 4 vCPUs (Intel Xeon).", "Together these used 9.5 vCPU-minutes."]}}